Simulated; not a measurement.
{"formula": "Ba2Sn", "space_group": "Pnma", "property": "point defect", "of": {"defect": "interstitial Sn"}, "method": {"name": "r²SCAN supercell at one k-point, searched from several starting structures in PBEsol, corrected for its size, and set against HSE06's band edges", "program": "VASP 6.6.1, with our DFT code for the band edges and the permittivity, our DFT code for the search for higher spins, and pydefect 0.10.1 for the correction"}, "notes": ["Charges from +4 to 0 were calculated, in a supercell of 48 atoms whose images lie 13.8 Å apart. There, at one mean-value k-point, away from Γ, VASP relaxed 23 defect structures with PBEsol, and then, with r²SCAN, the best at each charge that the defect held. A relaxation stops, often at its first step in the second functional, once it is predicted to gain under 4 meV more in the first or 8 meV in the second, and that gain is counted. One that runs out of steps may have up to 50 meV left. The size correction (after Kumagai and Oba) uses a static permittivity of 23 to 30 by axis, from our DFT code's perturbation theory with r²SCAN. That functional gives this crystal a direct gap of only 0.25 eV, so the permittivity is a rough one, from a coarse k-mesh that avoids the points of high symmetry."], "caution": "Some of these results are doubtful; see the notes after them.", "values": {"host_band_gap_eV": 0.36, "stable_charges": [1, 0], "further_charges_may_be_stable": true, "transition_levels": [{"charges": "+1/0", "above_valence_band_eV": 0.06, "below_conduction_band_eV": 0.3}], "formation_energy_with_fermi_level_at_valence_band_top_eV": {"+1": 1.52, "0": 1.58}, "formation_energy_with_fermi_level_in_mid_gap_eV": 1.58, "growth_for_these_energies": {"favours_the_defect": "most", "chemical_potentials_from_elements_at_0_K_eV": {"Sn": -1.1}, "in_equilibrium_with": ["solid Ba₃Sn₂ from the Materials Project"]}, "opposite_growth": {"chemical_potentials_from_elements_at_0_K_eV": {"Sn": -2.31}, "in_equilibrium_with": ["elemental Ba"], "adds_to_formation_energy_eV": 1.2}, "unpaired_electrons": {"+1": 1, "0": 2}}, "structure": {"cell": {"a": 8.816, "b": 5.672, "c": 10.656}, "sites": [["Ba", "4c", 0.0202, 0.25, 0.178], ["Ba", "4c", 0.1533, 0.25, 0.5795], ["Sn", "4c", 0.2491, 0.25, 0.8975]], "relaxed_in": "r²SCAN", "starting_structure": "a calculated one from the Materials Project"}, "ground_state": {"method": "r²SCAN", "program": "our DFT code", "energy_above_hull_meV_per_atom": 0, "magnetic_order": "none"}, "notes_on_the_results": {"notes": ["Aligned by the mean electrostatic potential, HSE06's valence-band top lies 0.15 eV below r²SCAN's, and its conduction-band bottom 0.01 eV below r²SCAN's, whose gap is 0.22 eV with the supercell's settings. These values leave out spin–orbit coupling, which hardly changes the ground state's gap. Unless it is said below, a deep level stays put while those edges move, so its depth changes by that edge's shift.", "At a charge of +1, with one unpaired electron and 39% of the atoms' spin on one Sn, it has 2 Sn at 2.82 to 3.05 Å and 4 Ba at 3.25 to 3.40 Å. At a charge of 0, with two unpaired electrons and 45% of the atoms' spin on two Sn, it has 1 Sn at 2.73 Å and 1 Ba at 3.32 Å, and one Sn atom has moved 1.2 Å away from it.", "At a charge of +2 it or the atoms near it can rearrange, but the best such structure that was found seems to miss being stable by 0.02 eV (which isn't settled) where it comes nearest: it has 2 Sn at 2.79 to 3.05 Å and 4 Ba at 3.26 to 3.39 Å.", "From its element at 0 K, whatever else that would form, it costs 1.10 eV less.", "Where a closed shell's last filled and first empty orbitals lay close in energy and were at least partly localised, our DFT code relaxed it in r²SCAN both without spin and as a triplet. For the charge of +2, where they lay 0.39 eV apart, the triplet lies 0.38 eV higher than the closed shell once the spread carriers have moved with the band edges (0.22 eV higher before). For the charge of 0, where they lay 0.38 eV apart, the triplet was then relaxed in VASP too, and there it lies 0.23 eV lower than the closed shell, and so takes its place. No state with opposed spins and no net moment was sought.", "At a charge of +4 at least one starting structure didn't settle, or rearranged the whole cell, and is left out. No run was made at a negative charge, since the search stops where PBEsol shows no level of the defect's own for more electrons, so such a state isn't ruled out.", "This method gives each carrier all of its band edge's move from r²SCAN to HSE06, or none of it, though a carrier may really take a part. Carriers that several atoms near the defect share are given none, which may leave the calculated state too low at a charge of +2. Carriers in a wide orbital are given all of it, which raises the calculated state by 0.3 eV at a charge of +4, and may be too much. So the energy at a charge of +4 turns on that, and isn't settled.", "These numbers aren't settled, and are only for information. With the Fermi level at the valence-band top, the formation energy came out at 2.55 eV at a charge of +4 and 1.54 eV at +2.", "The level (+1/0) lies inside r²SCAN's own valence band, and would leave the gap if it moved with that edge to HSE06's. The level (+1/0) lies so near the valence-band top that the charge +1 may not be stable. Each charge's spin was chosen at a k-point that splits degenerate levels, and in PBEsol unless another came close there or a triplet was run as above, so a higher one may be the true one. Only its likeliest places were calculated, so a lower one may have been missed. Only the nearest neighbours are listed, so longer bonds may be left out.", "The remaining notes are on the crystal's structure and ground state.", "In r²SCAN, a gap as narrow as this crystal's is often half the real one, or less."], "on_the_method": {"known_error": "This sort of defect wasn't checked systematically, but donors' levels deeper than 0.1 eV were 0.4 eV from measured ones on average, and anion vacancies' 0.6 eV; formation energies were 0.5 eV off for Schottky and Frenkel pairs, nearly all in halides, and a like calculation of neutral oxygen vacancies was 0.8 eV off."}}, "run_times": {"this_property": ["Our DFT code, r²SCAN single point, 2 runs (12 atoms): 11 s (24 k-points) and 22 s (90 k-points) on 4 vCPUs (AMD EPYC).", "Our DFT code, HSE06 single point with band energies, 2 runs (12 atoms, 45 k-points): 2.4 min (bands at 3 k-points) and 3.1 min (bands at 7 k-points) on 32 vCPUs (AMD EPYC).", "Our DFT code, r²SCAN single point with band energies (12 atoms, 54 k-points, bands at 4 k-points): 16 s on 4 vCPUs (AMD EPYC).", "Our DFT code, r²SCAN DFPT permittivity and Born charges with their ground state (12 atoms, 16 k-points): 3.3 min on 16 vCPUs (AMD EPYC).", "Our DFT code, r²SCAN DFPT Γ-point phonons with their ground state (12 atoms, 16 k-points): 5.2 min on 16 vCPUs (AMD EPYC).", "pydefect, finite-size charge corrections, 20 runs: 2 to 3 s each on 4 vCPUs, summing to 43 s.", "Our DFT code, r²SCAN relaxation of a supercell's atoms, to compare its spins, 4 runs (49 atoms, 1 k-point): from 55 s (3 steps) to 12 min (spin-polarised, 14 steps) on 4 vCPUs (Intel Xeon), summing to 17 min.", "Its runs, timed or not, include those on the perfect crystal, and any on an element, but not those behind its hull of competing phases."]}}